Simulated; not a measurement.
{"formula": "K3SmGa3B12S12I", "space_group": "P6_322", "property": "relaxed structure and ground state", "method": {"name": "PBE0", "program": "our DFT code", "in_general": "The crystal is relaxed with density functional theory in our DFT code, a plane-wave PAW code, using PBE0, a hybrid functional with a quarter of exact exchange, with spin. DFT starts from a learned potential's guess (PET-MAD or PET-OMat) where that lies near the starting structure, and from the starting structure too where the guess goes far. A few collinear magnetic orders are tried wherever a moment survives, and the relaxation keeps the starting symmetry unless such an order lowers it. All this is at 0 K, for perfectly ordered crystals, without zero-point energy, spin–orbit coupling, a Hubbard U or long-range dispersion forces. Here r²SCAN relaxes each crystal first and searches its magnetic orders. PBE0 then relaxes it again on a coarser k-mesh, and its energy is corrected to the usual mesh by the change that r²SCAN shows between the two. In HSE06, where we tested it, that leaves an error of about 2 meV per atom in an insulator, and up to 20 in a metal. Where both functionals give a crystal no moments and a gap of over 0.15 eV, and r²SCAN shows that the coarser mesh displaces its structure, that is corrected in the same way.", "caveats": ["Sm's empty 4f level may really lie below the conduction band, and narrow the gap.", "PBE0 is meant for wide gaps. In our tests, those that it put under 5 eV were 0.5 eV too wide on average, though ZnO's and AgCl's were a little too narrow.", "Holding 4f in the core can leave false steps in formation energy against La and Lu, which keep it in the valence. We haven't measured them in PBE0. A frozen 4f shell overstates the lanthanides' contraction. In our r²SCAN tests against measured cells, insulators' volumes were typically 2% too large with Pr or Nd and 1 to 2% too small with Dy to Tm, against 0.5% too large with Y, La or Lu.", "Spin–orbit coupling, which is left out, may narrow this gap. In our tests on 207 iodides, pooled over methods from PBE and r²SCAN to hybrids and G₀W₀, it took 0.2 eV off the gap in the median, and up to 0.5.", "Our PAW files hold the 4f electrons of Sm in the core, as those of a trivalent ion, so its 4f moments and levels are left out unless a method treats that shell by name."]}, "notes": ["Sm is calculated as trivalent, with its 4f electrons held in the core, so their moment and levels are left out. Its PAW file is pslibrary's, regenerated by Quantum ESPRESSO 7.5's atomic code with an added f projector that was set by agreement with VASP."], "values": {"volume_Å3_per_atom": 21.17, "density_g_per_cm3": 2.74, "band_gap_eV": 4.15, "least_direct_gap_eV": 4.15, "magnetic_order_without_4f_moments": "none"}, "structure": {"cell": {"a": 12.948, "c": 9.333}, "sites": [["K", "6g", 0.7818, 0, 0], ["Sm", "2c", "1/3", "2/3", 0.25], ["Ga", "6g", 0.4603, 0, 0], ["B", "12i", 0.205, 0.537, 0.7841], ["B", "12i", 0.253, 0.5891, 0.6071], ["S", "12i", 0.0674, 0.3946, 0.821], ["S", "12i", 0.1597, 0.5082, 0.448], ["I", "2b", 0, 0, 0.25]], "relaxed_in": "PBE0", "starting_structure": "a measured one from the Crystallography Open Database", "before_relaxation": {"space_group": "P6_322", "cell": {"a": 12.921, "c": 9.318}, "sites": [["K", "6g", 0.7851, 0, 0], ["Sm", "2c", "1/3", "2/3", 0.25], ["Ga", "6g", 0.4618, 0, 0], ["B", "12i", 0.2034, 0.5358, 0.7832], ["B", "12i", 0.2504, 0.5879, 0.6062], ["S", "12i", 0.0645, 0.393, 0.8205], ["S", "12i", 0.1592, 0.5067, 0.4459], ["I", "2b", 0, 0, 0.25]]}}, "measured": ["Measured at an unlisted temperature: a = 12.921 Å and c = 9.318 Å (Guo et al., Chemical Communications, 2009; COD 7104623). The relaxed volume is 0.6% larger. In the measured cell, the relaxed fractional coordinates put every atom within 0.05 Å of its measured place."], "notes_on_the_results": {"notes": ["Relaxed K₃SmGa₃B₁₂S₁₂I: space group P6_322, 64 atoms in the primitive cell, 21.17 Å³ per atom, 2.74 g/cm³", "Neighbours: K has 4 S (2 at 3.29 and 2 at 3.60 Å) and 2 I at 3.66 Å [2 more S at 4.04 Å]. Sm has 6 S at 2.84 Å [SmS₆ octahedron, angles 82 to 103°]. Ga has 4 S (2 at 2.24 and 2 at 2.35 Å) [GaS₄ tetrahedron, angles 104 to 117°]. B1 and B2 have 5 B at 1.76 to 1.81 Å and 1 S at 1.85 to 1.87 Å. S1 has 1 B at 1.85 Å, 1 Ga at 2.24 Å (B–S–Ga 97°) and 1 K at 3.60 Å. S2 has 1 B at 1.87 Å, 1 Ga at 2.35 Å (B–S–Ga 97°), 1 Sm at 2.84 Å and 1 K at 3.29 Å. I has 6 K at 3.66 Å.", "Formation energy: −0.919 eV per atom, from bcc K (space group Im-3m), rhombohedral Sm (space group R-3m), α-Ga (space group Cmce), α-rhombohedral B (space group R-3m), orthorhombic S₈ (space group Fddd) and solid I₂ (space group Cmce).", "Holding 4f in the core can leave false steps in formation energy against La and Lu, which keep it in the valence. We haven't measured them in PBE0. A frozen 4f shell overstates the lanthanides' contraction. In our r²SCAN tests against measured cells, insulators' volumes were typically 2% too large with Pr or Nd and 1 to 2% too small with Dy to Tm, against 0.5% too large with Y, La or Lu. Sm's empty 4f level may really lie below the conduction band, and narrow the gap.", "Magnetism: no moments. Sm's 4f moment is left out, since its 4f electrons are held in the core.", "r²SCAN had relaxed the crystal to 21.10 Å³ per atom.", "Band gap (PBE0): 4.15 eV, direct, at Γ. Spin–orbit coupling, which is left out, may narrow this gap. In our tests on 207 iodides, pooled over methods from PBE and r²SCAN to hybrids and G₀W₀, it took 0.2 eV off the gap in the median, and up to 0.5. On this structure r²SCAN's gap is 2.75 eV, and direct. PBE0 is meant for wide gaps. In our tests, those that it put under 5 eV were 0.5 eV too wide on average, though ZnO's and AgCl's were a little too narrow."]}, "run_times": {"this_calculation": ["The learned potential PET-OMat, first guess at the structure, which DFT may not use (64 atoms): 14 s on 4 vCPUs (Intel Xeon).", "Our DFT code, r²SCAN single point, 3 runs (64 atoms): from 21 s (12 k-points, spin-polarised) to 68 s (36 k-points) on 16 vCPUs, summing to 2.0 min.", "Our DFT code, r²SCAN single point (64 atoms, 2×2×2 k-mesh): 24 s on 4 vCPUs (AMD EPYC).", "Our DFT code, r²SCAN relaxation (64 atoms, 12 k-points, 6 steps): 22 s on 16 vCPUs (AMD EPYC).", "Our DFT code, PBE0 relaxation (64 atoms, 2×2×2 k-mesh, 5 steps): 16 min on 32 vCPUs (AMD EPYC).", "Our DFT code, r²SCAN single point with band energies, 2 runs (64 atoms, 12 k-points): 29 s (bands at 3 k-points) and 46 s (bands at 28 k-points) on 16 vCPUs.", "Our DFT code, PBE0 single point with band energies (64 atoms, 2×2×2 k-mesh, bands at 1 k-point): 14 min on 32 vCPUs (Intel Xeon).", "Together these used 17 vCPU-hours."]}}